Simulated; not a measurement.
{"formula": "FrGdMo2O8", "space_group": "P2/c", "property": "magnetic ground state among collinear orders", "method": {"name": "r²SCAN+U (U = 2.7 eV on Mo)", "program": "dft", "known_error": "On oxides and halides with a U in our tests, it told rightly whether a magnet has a net moment or is an antiferromagnet in 158 of 184, missed measured ordered moments by 0.3 μB on average, and gave an order to 10 of 11 that really have none."}, "notes": ["The moments are spins alone, and a site's is that within a sphere whose radius is about 0.4 of its atom's shortest bond.", "The values with spin–orbit coupling rest on a further run, with no atom moved and the spins started along c. All the others leave it out.", "Nearly all the compounds of Fr from which the hull is built are copies of like elements' compounds, so a missing competing phase is likelier than usual.", "In our tests on oxides, the gap in r²SCAN with a U missed measured ones by 0.5 eV on average, and was about as often too wide as too narrow."], "caution": "Some of these results are doubtful; see the notes after them.", "structure": {"cell": {"a": 9.801, "b": 5.079, "c": 8.128, "beta": 92.39}, "sites": [["Fr", "2e", 0, 0.0503, 0.25], ["Gd", "2f", 0.5, 0.9989, 0.25], ["Mo", "4g", 0.3072, 0.4779, 0.4901], ["O", "4g", 0.145, 0.3912, 0.9799], ["O", "4g", 0.3174, 0.2622, 0.3186], ["O", "4g", 0.3173, 0.2662, 0.6643], ["O", "4g", 0.4323, 0.2528, 0.9967]], "relaxed_in": "r²SCAN+U (U = 2.7 eV on Mo)", "starting_structure": "a guess, made by putting other elements into another crystal's structure, with its cell estimated from like compounds, by learned potentials and a fit to DFT's volumes"}, "values": {"magnetic_order": "antiferromagnetic", "kind_of_order_is_decided_in_this_method": false, "net_moment_μB_per_formula_unit": 0.0, "site_moments_μB": {"Gd": [6.87, -6.87]}, "with_spin_orbit": {"sizes_of_spin_moments_μB": {"Gd": 6.84}}, "without_it_on_the_same_k_points": {"sizes_of_spin_moments_μB": {"Gd": 6.87}}, "list_of_orders": [{"order": "the ground state's order (spins opposed in all of the Gd–Gd pairs at 4.06 Å, none at 5.08 Å and none at 9.80 Å)", "energy_meV_per_magnetic_atom": -0.1}, {"order": "spins opposed in all of the Gd–Gd pairs at 4.06 Å, none at 5.08 Å and all at 9.80 Å", "energy_meV_per_magnetic_atom": -0.1}, {"order": "spins opposed in all of the Gd–Gd pairs at 4.06 Å, all at 5.08 Å and none at 9.80 Å", "energy_meV_per_magnetic_atom": -0.1}, {"order": "spins opposed in all of the Gd–Gd pairs at 4.06 Å, all at 5.08 Å and all at 9.80 Å", "energy_meV_per_magnetic_atom": -0.1}, {"order": "parallel spins", "energy_meV_per_magnetic_atom": 0}]}, "ground_state": {"method": "r²SCAN+U", "program": "dft", "energy_above_hull_meV_per_atom": 0}, "notes_on_the_results": {"notes": ["By their coarse meshes of k-points, the list's energies can be several meV off.", "The lowest orders that were compared lie within 1 meV per magnetic atom of each other, so in this method the crystal would order only below about 10 K, if at all, unless other pairs of spins couple more strongly.", "The magnetic order is undecided, since the lowest states are too close to rank with confidence. One of them has a net moment of 7.0 μB per formula unit, and the values are for another. Spins are opposed in all of the Gd–Gd pairs at 4.06 Å and in none at 5.08 Å. The spins form alternating (001) layers, 4.1 Å apart.", "This is the lowest state found from 12 collinear starts. The list's distances and energies, per Gd, are from rougher runs with fewer k-points, on the structure relaxed from parallel spins. With the full k-points, and relaxed only where that promised a gain, this state lies 0.1 meV per Gd below parallel spins. Relaxing this order promised next to no gain, so its structure is the one to which the parallel start relaxed. The list leaves out further states, from −0.1 up."]}}